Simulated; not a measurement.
{"formula": "TlNiAsBr6", "space_group": "P312", "property": "refractive index and optical absorption", "method": {"name": "r²SCAN+U+rVV10 by independent particles, moved to HSE06's gap, without excitons, local fields, phonons or spin–orbit coupling", "program": "dft", "known_error": "We have no test on magnets, and in our tests on 54 other crystals with direct gaps over 1.2 eV, it missed the refractive index measured below the gap by 3% on average."}, "notes": ["In a magnet one shift for all transitions is crude, and those within an ion's own shell, which colour many such crystals, are missing. If p, d or f levels of Tl form a band edge, spin–orbit coupling mixes them, which can brighten a weak or forbidden transition, though not one that parity forbids.", "Spin–orbit coupling, which is left out, narrows the band gap by an estimated 0.06 eV, and may move the onsets by as much.", "The onsets share the error of HSE06's gap. In our tests on 44 magnetic insulators of 3d metals, HSE06 missed the measured gap, mostly an edge of absorption, by 0.7 eV on average, and was usually too wide.", "The remaining notes are on the crystal's structure and ground state.", "In our tests on five chlorides and bromides, the gap in r²SCAN with a U was up to 1.5 eV too narrow.", "r²SCAN+U+rVV10 can choose the wrong magnetic order, or give one to a crystal that really has none."], "values": {"refractive_index_at_long_wavelengths": 2.25, "electronic_permittivity": 5.06, "refractive_index_at_589_nm": 2.4, "refractive_index_at_589_nm_by_polarisation": {"across c": 2.4, "along c": 2.39}, "birefringence_at_long_wavelengths": 0.01, "birefringence_at_589_nm": 0.01, "abbe_number": 11, "onset_of_direct_absorption_at_1_per_μm_eV": 3.03, "onset_above_band_gap_eV": 0.19, "onset_of_direct_absorption_at_10_per_μm_eV": 3.77, "direct_absorption_at_589_nm_per_μm": 0, "efficiency_of_an_ideal_solar_cell_0.5_μm_thick_by_direct_absorption_percent": 3.8}, "structure": {"cell": {"a": 6.71, "c": 7.187}, "sites": [["Tl", "1a", 0, 0, 0], ["Ni", "1d", "1/3", "2/3", 0.5], ["As", "1f", "2/3", "1/3", 0.5], ["Br", "6l", 0.0104, 0.3725, 0.7088]], "relaxed_in": "r²SCAN+U+rVV10 (U = 2.4 eV on Ni)", "starting_structure": "a calculated one from the Alexandria database"}, "ground_state": {"method": "r²SCAN+U+rVV10", "program": "dft", "energy_above_hull_meV_per_atom": 60, "magnetic_order": "antiferromagnetic"}, "notes_on_the_results": {"notes": ["Every transition is moved up by 0.72 eV, which makes the least direct gap 3.03 eV, as in HSE06. The band gap in HSE06 is 2.84 eV, and without phonons nothing is absorbed between the two.", "The transition across r²SCAN+U+rVV10's least direct gap is weak: its Kane energy 2|p|²/m is 0.04 eV, as a mean over polarisations (0.01 across c and 0.09 along c). That is summed over the 2 transitions within about 0.03 eV of the lowest. The first transition at that point whose mean Kane energy is 1 eV or more lies 0.63 eV higher.", "The polarisations' onsets lie close together: their spread, from where one reaches 1 per μm to where all do, is 0.06 eV.", "Up to 10 eV, the mean ε₂, smoothed by 0.1 eV, has peaks of 10 at 4.3 eV and 6.4 at 5.7 eV.", "Sunlight (AM1.5G) offers 2.8 mA/cm² above the band gap of 2.84 eV, of which a film 500 nm thick on a mirror, with no reflection at its front, absorbs 1.6 by direct transitions. With only the radiative loss of a perfect absorber with that gap, a film's efficiency would be 3.8%."]}, "run_times": {"this_property": ["HSE06 single point with band energies (18 atoms, 18 k-points, bands at 5 k-points, spin-polarised): 2.4 min on 16 vCPUs (Intel Xeon).", "r²SCAN+U+rVV10 single point with independent-particle optics (18 atoms, 75 k-points, 196 bands, k·p interpolation between the k-points, spin-polarised): 97 s on 16 vCPUs (Intel Xeon).", "r²SCAN+U+rVV10 single point with independent-particle optics (18 atoms, 75 k-points, 1 k-point for the optics, 45 empty bands, spin-polarised): 46 s on 16 vCPUs (Intel Xeon).", "Together these used 77 vCPU-minutes."]}}